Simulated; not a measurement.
{"formula": "Mn3GeC", "space_group": "Cmcm", "property": "magnetocrystalline anisotropy and orbital moments", "method": {"name": "r²SCAN with spin–orbit coupling, in the projected form, by second variation, summed by tetrahedra, without the spins' canting", "program": "dft", "known_error": "On 20 ferromagnetic metals in our tests, given their measured structures and orders, it had the measured easy direction for 16 and the anisotropy constant within a factor of two for 10, but another order can reverse its sign. r²SCAN has no unique form for spins that can tilt. On 60 random magnets with small cells, in the DFT code but with smearing, older PAW data and coarser k-meshes, the spin–orbit part in its multicollinear form, which we trust less, differed from the projected form's by a median of 21%, and had the other sign for 6."}, "notes": ["The anisotropy is for 0 K, and includes the dipolar energy. We haven't tested the orbital moments against measurements.", "The remaining notes are on the crystal's structure and ground state.", "r²SCAN can give a metal moments that are too large, or that the real one lacks, and can choose the wrong order."], "caution": "The crystal's structure or ground state is in some doubt; see the notes after the results.", "values": {"anisotropy_constant_MJ_per_m3": 0.055, "anisotropy_energy_meV_per_magnetic_atom": 0.0067, "easy_axis": "a", "hard_axis": "[0 −0.40 1]", "direction_is_clear_of_the_k_point_error": true, "orbital_moments_μB": {"spins along a": {"Mn1": 0.009, "Mn2": 0.017}, "spins along [0 1 0.71]": {"Mn1": 0.012, "Mn2": 0.013}}}, "structure": {"cell": {"a": 2.95, "b": 10.315, "c": 7.769}, "sites": [["Mn", "4c", 0, 0.0405, 0.25], ["Mn", "8f", 0, 0.3725, 0.0372], ["Ge", "4c", 0, 0.7494, 0.25], ["C", "4a", 0, 0, 0]], "relaxed_in": "r²SCAN", "starting_structure": "a calculated one from the Open Quantum Materials Database"}, "ground_state": {"method": "r²SCAN", "program": "dft", "energy_above_hull_meV_per_atom": 0, "magnetic_order": "antiferromagnetic"}, "notes_on_the_results": {"notes": ["In the calculated order, spins are opposed in half of the Mn2–Mn2 pairs at 2.69 Å and in 1/4 of the Mn1–Mn2 pairs at 2.82 Å. An element's sites are numbered as they come in the structure. The real crystal's pattern can be another.", "Spin–orbit coupling is added to the collinear state by second variation. In r²SCAN the spin moments within atomic spheres are Mn1 ±2.79; Mn2 ±2.63 and ±2.53; Ge ±0.10; C ±0.27 and 0.00 μB.", "The easiest direction is a. Spins along [0 1 0.71] cost 0.0067 meV per magnetic atom more, and along [0 −0.40 1], the hardest, 0.1095. The barrier between the first two is K = 0.055 MJ/m³, to within about 0.005 from the k-points and how they are summed. The order has less symmetry than the crystal, and these directions are for one of its domains.", "In meV per magnetic atom, the energy along [0 1 0.71] less that along a is made of −0.0279 from spin–orbit coupling in second variation with smearing, +0.0003 from removing the smearing and +0.0344 from the dipolar fields between the atoms (without a sample's shape). Half the change in each element's spin–orbit energy is Mn −0.0316, Ge +0.0035, C +0.0001. That splits what two elements cause together equally between them, and would add up to the first part if second order were exact.", "Orbital moments are means over a site's atoms, projected on orthogonalised (Löwdin) atomic orbitals, in second variation, and positive where parallel to the atom's spin.", "The dipolar part is summed over the spin density of the run without spin–orbit coupling. It leaves out each atom's field on itself, taking an atom to be all the points that lie nearest to it. With touching spheres as the atoms, it would be +0.0316 meV per magnetic atom, in place of +0.0344.", "In its projected form, r²SCAN sees the spin density only along the direction that is being tested, so a tilt of the spins away from that direction has no exchange field. Symmetry lets the spins cant when they lie along some of these directions. The projected form leaves out the energy of that canting, which can exceed the whole anisotropy, and reverse its sign.", "The finest k-mesh has 1,800 points. The directions' energies are summed on it by tetrahedra, which have no smearing but converge more slowly with the k-mesh. The density, the spin and orbital moments and the elements' shares have a Gaussian smearing of 0.1 eV. The PAW data and the cutoff, of 528 eV, are the defaults of the DFT code.", "The remaining notes are on the crystal's structure and ground state.", "In its magnetic order, a distortion shifts atoms by up to 0.03 Å, which is averaged out in the structure that is given."]}, "run_times": {"this_property": ["r²SCAN single point (20 atoms, 225 k-points, spin-polarised): 36 s on 8 vCPUs (Intel Xeon).", "NumPy and SciPy, dipolar sum over the spin density: 6 s on 8 vCPUs (Intel Xeon).", "r²SCAN single point with force-theorem magnetic anisotropy, continued from the converged state (20 atoms, 225 k-points, 1,800-point k-mesh for the non-self-consistent bands, spin-polarised): 12 min on 8 vCPUs (Intel Xeon).", "Together these used 98 vCPU-minutes."]}}